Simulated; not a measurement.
{"formula": "Sc2Mn3Ni", "space_group": "C2/m", "property": "magnetic moments under pressure", "method": {"name": "r²SCAN, from cells of slightly less and more volume with the shape and atoms relaxed, at 0 K", "program": "dft", "known_error": "In our tests of r²SCAN on three strongly magnetic metals, the net moment's fall with pressure was within 12% of the measured one in two of them, but three times too small in YFe₂, and in 29 crystals whose d ln m/d ln V was 1 or more, another meta-GGA found no magnetic order in half, and typically differed by a factor of two in the rest."}, "notes": ["r²SCAN can give V, Cr or Mn moments that are too large, or that the real metal lacks, and may then make it far too soft. In one test, on ten metals in which a third or more of the atoms were of those elements and had at least 1 μB, three bulk moduli were 24 to 43% below the measured ones, and the rest within 18%.", "The remaining notes are on the crystal's structure and ground state.", "A non-collinear magnetic order, of which none was calculated, may be lower.", "r²SCAN can give a metal moments that are too large, or that the real one lacks, and can choose the wrong order.", "r²SCAN's large moments on Mn made several metals' volumes over 5% too large in our tests."], "caution": "The crystal's structure or ground state is in some doubt; see the notes after the results.", "values": {"log_moment_slope_with_log_volume": 1.1, "hydrostatic_bulk_modulus_GPa": 76.9}, "structure": {"cell": {"a": 8.989, "b": 5.065, "c": 5.122, "beta": 124.77}, "sites": [["Sc", "4i", 0.375, 0, 0.6223], ["Mn", "2a", 0, 0, 0], ["Mn", "4e", 0.25, 0.25, 0], ["Ni", "2c", 0, 0, 0.5]], "relaxed_in": "r²SCAN", "starting_structure": "a calculated one from the Alexandria database"}, "ground_state": {"method": "r²SCAN", "program": "dft", "energy_above_hull_meV_per_atom": 20, "magnetic_order": "antiferromagnetic"}, "notes_on_the_results": {"notes": ["With 2% less and more volume (steps of 0.02 in ln V), and the shape and atoms relaxed, in the same magnetic order, the pressure changes by +1.59 and −1.48 GPa, which is a bulk modulus of 76.9 GPa. Each 1% of volume changes a by 0.35%, b by 0.40% and c by 0.24%, and the angles too.", "The integral of the spin density's size, which is 1.98 μB per atom, changes by −2.25% when squeezed and by +2.16% when stretched, so d ln m/d ln V is 1.10.", "The remaining notes are on the crystal's structure and ground state.", "In its magnetic order, a distortion shifts atoms by up to 0.08 Å, which is averaged out in the structure that is given."]}, "run_times": {"this_property": ["r²SCAN relaxation in a fixed cell, 7 runs (12 atoms, 480 k-points, spin-polarised): from 54 s (1 step) to 2.8 min (4 steps) on 16 vCPUs (Intel Xeon), summing to 13 min."]}}